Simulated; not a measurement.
{"formula": "LaScF6", "space_group": "Fm-3m", "property": "phonon spectrum", "method": {"name": "harmonic phonons by finite displacements in r²SCAN", "program": "The DFT code for the forces and phonopy 4.13 for the interpolation, with our own scripts for the force constants and sums", "known_error": "In our tests of r²SCAN on insulators without moments, the highest optical frequency at Γ, without any longitudinal shift, was typically 1.3% from the measured one (91 crystals) and the entropy at 298 K 1.2% (62), with nine in ten within about 6 and 4%, but one soft polar mode was 30% too low."}, "notes": ["The force constants are from frozen waves at 8 distinct wavevectors, on a superlattice that is at least 24 Å across.", "The LO–TO splitting is from Born charges and ε∞ found by perturbation theory with r²SCAN.", "The optical frequencies at Γ are without the shift of the longitudinal modes.", "The sums over the modes are given whether or not the crystal survives to each temperature, and leave out anharmonicity and thermal expansion.", "An instability between the calculated wavevectors could be missed, as could a weak one to a uniform strain.", "The Debye temperature is that of a Debye spectrum with the same mean frequency, and can lie far from the usual one, which rests on the sound waves.", "The dispersion's lines are in the reciprocal axes of the conventional cell, and run from Γ up to the wave that doubles the primitive cell. A point with * is interpolated, which is least sure for the lowest branches, and can make a real mode imaginary. At ζ = 0 the longitudinal modes have their shift for that direction.", "The remaining notes are on the crystal's structure and ground state.", "The gap of a halide in r²SCAN is typically 25 to 35% too narrow, by our tests."], "caution": "Some of these results are doubtful; see the notes after them.", "values": {"has_imaginary_modes": null, "highest_frequency_cm-1": 606, "optical_frequencies_at_gamma_cm-1": [7, 7, 7, 107, 107, 107, 138, 138, 138, 209, 209, 209, 293, 293, 293, 419, 419, 429, 429, 429, 593], "highest_longitudinal_frequency_at_gamma_cm-1": 596, "frequencies_at_zone_boundary_cm-1": {"X": [10, 33, 33, 61, 92, 92, 114, 121, 121, 128, 128, 136, 176, 176, 215, 304, 304, 327, 419, 432, 432, 439, 531, 572], "L": [43, 54, 54, 99, 99, 99, 139, 139, 139, 139, 147, 148, 189, 189, 215, 276, 276, 300, 405, 405, 442, 442, 575, 606]}, "dispersion_cm-1": {"(ζ, 0, 0)": {"ζ = 0": [0, 0, 0, 7, 7, 7, 107, 107, 107, 138, 138, 188, 209, 209, 209, 293, 293, 294, 419, 419, 429, 429, 593, 596], "ζ = 1/4*": [8, 16, 16, 27, 27, 72, 108, 109, 109, 138, 138, 188, 204, 204, 209, 286, 295, 295, 418, 419, 430, 430, 586, 598], "ζ = 1/2": [9, 26, 26, 54, 54, 110, 115, 115, 117, 136, 136, 165, 193, 193, 212, 291, 299, 299, 419, 419, 430, 430, 572, 587], "ζ = 3/4*": [10, 32, 32, 79, 79, 106, 113, 120, 120, 132, 132, 133, 181, 181, 214, 303, 303, 317, 419, 428, 431, 431, 548, 576], "ζ = 1": [10, 33, 33, 61, 92, 92, 114, 121, 121, 128, 128, 136, 176, 176, 215, 304, 304, 327, 419, 432, 432, 439, 531, 572]}, "(ζ, ζ, 0)": {"ζ = 0": [0, 0, 0, 7, 7, 7, 107, 107, 107, 138, 138, 188, 209, 209, 209, 293, 293, 294, 419, 419, 429, 429, 593, 596], "ζ = 1/4*": [24, 24, 31, 35, 68, 78, 105, 112, 115, 138, 142, 184, 204, 204, 206, 284, 291, 298, 409, 419, 431, 437, 583, 600], "ζ = 1/2": [42, 48, 50, 59, 99, 110, 115, 121, 136, 142, 144, 153, 192, 197, 201, 276, 293, 309, 405, 420, 432, 442, 574, 590], "ζ = 3/4*": [34, 56, 75, 77, 82, 90, 119, 122, 122, 129, 135, 144, 180, 184, 205, 294, 303, 322, 410, 425, 436, 439, 557, 573], "ζ = 1": [10, 33, 33, 61, 92, 92, 114, 121, 121, 128, 128, 136, 176, 176, 215, 304, 304, 327, 419, 432, 432, 439, 531, 572]}, "(ζ, ζ, ζ)": {"ζ = 0": [0, 0, 0, 7, 7, 7, 107, 107, 107, 138, 138, 188, 209, 209, 209, 293, 293, 294, 419, 419, 429, 429, 593, 596], "ζ = 1/8*": [17, 21, 21, 37, 37, 45, 106, 110, 110, 139, 139, 188, 206, 206, 208, 291, 291, 295, 415, 415, 433, 433, 587, 600], "ζ = 1/4": [29, 37, 37, 70, 70, 85, 103, 116, 116, 142, 142, 183, 200, 200, 209, 286, 286, 296, 410, 410, 438, 438, 581, 603], "ζ = 3/8*": [39, 49, 49, 92, 92, 100, 119, 126, 126, 145, 145, 170, 193, 193, 213, 279, 279, 299, 406, 406, 441, 441, 577, 605], "ζ = 1/2": [43, 54, 54, 99, 99, 99, 139, 139, 139, 139, 147, 148, 189, 189, 215, 276, 276, 300, 405, 405, 442, 442, 575, 606]}}, "density_of_states": {"bin_width_cm-1": 40, "percent_of_modes": [4, 13, 14, 18, 9, 5, 1, 11, 0, 0, 15, 2, 0, 1, 7, 0]}, "mean_frequency_cm-1": 230, "mean_frequency_by_element_cm-1": {"La": 142, "Sc": 320, "F": 229}, "debye_temperature_of_the_mean_frequency_K": 441, "widest_gap_cm-1": 89, "branch_groups": [{"branches": 15, "range_cm-1": [0, 215], "kinetic_energy_percent": {"F": 79, "La": 17}}, {"branches": 3, "range_cm-1": [275, 327], "kinetic_energy_percent": {"Sc": 48, "F": 40, "La": 12}}, {"branches": 4, "range_cm-1": [405, 442], "kinetic_energy_percent": {"F": 79, "Sc": 21}}, {"branches": 2, "range_cm-1": [531, 606], "kinetic_energy_percent": {"F": 88, "Sc": 11}}], "zero_point_energy_meV_per_atom": 42.7, "vibrational_free_energy_meV_per_atom": {"50 K": 42, "100 K": 38, "200 K": 19, "298 K": -9, "600 K": -134, "1000 K": -359}, "vibrational_entropy_J_per_K_mol_atoms": {"50 K": 4.6, "100 K": 11.7, "200 K": 23.0, "298 K": 31.3, "600 K": 47.5, "1000 K": 59.9}, "isochoric_heat_capacity_J_per_K_mol_atoms": {"50 K": 7.2, "100 K": 13.3, "200 K": 19.3, "298 K": 21.8, "600 K": 24.0, "1000 K": 24.6}, "isochoric_specific_heat_at_298_K_J_per_g_K": 0.586, "mean_on_site_force_constant_N_per_m": {"La": 228, "Sc": 319, "F": 91}, "rms_displacement_along_one_axis_at_298_K_Å": null, "rms_displacement_along_one_axis_at_0_K_Å": null}, "structure": {"cell": {"a": 8.708}, "sites": [["La", "4a", 0, 0, 0], ["Sc", "4b", 0.5, 0.5, 0.5], ["F", "24e", 0.2682, 0, 0]], "relaxed_in": "r²SCAN", "starting_structure": "a calculated one from the Alexandria database"}, "ground_state": {"method": "r²SCAN", "program": "dft", "energy_above_hull_meV_per_atom": 98, "magnetic_order": "none"}, "notes_on_the_results": {"notes": ["The mode of 7 cm⁻¹ at Γ is within the calculation's noise of zero, and so might be imaginary.", "The zone's boundary is listed only where a wave doubles the cell. The softest mode there has 100% of its kinetic energy on F, and moves the atoms mostly across the wavevector. F moves furthest.", "A mode at Γ or on the zone's boundary is too soft, beside the calculation's noise, to be sure of its frequency or that it's real, so the displacements are unsettled and may be far off, and the sums at 50 to 200 K are less sure than the rest."]}, "run_times": {"this_property": ["r²SCAN single point, 12 runs: from 7 s (8 atoms, 4×4×4 k-mesh) to 33 s (16 atoms, 32 k-points) on 4 vCPUs (Intel Xeon), summing to 4.6 min.", "r²SCAN single point, 20 runs (32 atoms, 16 k-points): 9 to 25 s each on 16 vCPUs, summing to 6.2 min.", "r²SCAN DFPT permittivity and Born charges with their ground state (8 atoms, 4×4×4 k-mesh, further k-points of its own for the field's response): 17 s on 4 vCPUs (Intel Xeon).", "phonopy, phonon spectrum and thermal properties from given force constants (8 atoms): 2 s on 4 vCPUs (Intel Xeon).", "phonopy, phonon density of states from given force constants (8 atoms): 3 s on 4 vCPUs (Intel Xeon).", "phonopy, phonon dispersion from given force constants (8 atoms): 1 s on 4 vCPUs (Intel Xeon).", "Together these used 2.0 vCPU-hours."]}}